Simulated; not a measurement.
{"formula": "TlSnVBr6", "space_group": "P312", "property": "refractive index and optical absorption", "method": {"name": "r²SCAN+U+rVV10 by independent particles, moved to HSE06's gap, without excitons, local fields, phonons or spin–orbit coupling", "program": "dft", "known_error": "We have no test on magnets, and in our tests on 54 other crystals with direct gaps over 1.2 eV, it missed the refractive index measured below the gap by 3% on average."}, "notes": ["In a magnet one shift for all transitions is crude, and those within an ion's own shell, which colour many such crystals, are missing. If p, d or f levels of Tl form a band edge, spin–orbit coupling mixes them, which can brighten a weak or forbidden transition, though not one that parity forbids.", "Spin–orbit coupling, which is left out, narrows the band gap by an estimated 0.05 eV, and may move the onsets by as much.", "HSE06 can hold up moments and open a false gap in a compound that is really a metal, as many with one d electron or a mixed valence are.", "The onsets share the error of HSE06's gap. In our tests on 44 magnetic insulators of 3d metals, HSE06 missed the measured gap, mostly an edge of absorption, by 0.7 eV on average, and was usually too wide.", "The remaining notes are on the crystal's structure and ground state.", "In our tests on five chlorides and bromides, the gap in r²SCAN with a U was up to 1.5 eV too narrow.", "r²SCAN+U+rVV10 can choose the wrong magnetic order, or give one to a crystal that really has none."], "caution": "Some of these results are doubtful; see the notes after them.", "values": {"refractive_index_at_long_wavelengths": 2.44, "electronic_permittivity": 5.95, "refractive_index_at_589_nm": 2.23, "refractive_index_at_589_nm_by_polarisation": {"across c": 2.14, "along c": 2.4}, "birefringence_at_long_wavelengths": 0.356, "birefringence_at_589_nm": 0.259, "abbe_number": null, "onset_of_direct_absorption_at_1_per_μm_eV": 1.01, "onset_above_band_gap_eV": 0.1, "onset_of_direct_absorption_at_10_per_μm_eV": 1.04, "direct_absorption_at_589_nm_per_μm": 1.0, "efficiency_of_an_ideal_solar_cell_0.5_μm_thick_by_direct_absorption_percent": 19.2}, "structure": {"cell": {"a": 7.047, "c": 6.931}, "sites": [["Tl", "1a", 0, 0, 0], ["Sn", "1d", "1/3", "2/3", 0.5], ["V", "1f", "2/3", "1/3", 0.5], ["Br", "6l", 0.3789, 0.022, 0.7211]], "relaxed_in": "r²SCAN+U+rVV10 (U = 1 eV on V)", "starting_structure": "a calculated one from the Alexandria database"}, "ground_state": {"method": "r²SCAN+U+rVV10", "program": "dft", "energy_above_hull_meV_per_atom": 66, "magnetic_order": "antiferromagnetic"}, "notes_on_the_results": {"notes": ["Every transition is moved up by 0.39 eV, which makes the least direct gap 1.01 eV, as in HSE06. The band gap in HSE06 is 0.91 eV, and without phonons nothing is absorbed between the two.", "The transition across r²SCAN+U+rVV10's least direct gap is weak: its Kane energy 2|p|²/m is 0.08 eV, as a mean over polarisations (0.00 across c and 0.25 along c). No transition at that point up to 3.0 eV higher has a mean Kane energy of 1 eV. But absorption is strong just above that gap, so the transition across the least direct gap doesn't describe the edge.", "Up to 8 eV, the mean ε₂, smoothed by 0.1 eV, has 5 peaks, of which the lowest in energy and the most prominent are 7.4 at 1.2 eV, 1.5 at 3.3 eV, 3.7 at 4.4 eV and 6.3 at 6.1 eV.", "Light of 589 nm lies above the direct gap, so the index there is the real part of a complex one, which we haven't tested and which can change fast with the wavelength. The mean index rises by 0.0776 from 656 to 486 nm, for an Abbe number of 15.9, which doesn't count, since the crystal absorbs at or near those wavelengths.", "Sunlight (AM1.5G) offers 52.1 mA/cm² above the band gap of 0.91 eV, of which a film 500 nm thick on a mirror, with no reflection at its front, absorbs 34.1 by direct transitions. With only the radiative loss of a perfect absorber with that gap, a film's efficiency would be 19.2%."]}, "run_times": {"this_property": ["HSE06 single point with band energies (18 atoms, 18 k-points, bands at 4 k-points, spin-polarised): 2.7 min on 16 vCPUs (Intel Xeon).", "HSE06 single point with band energies (18 atoms, 18 k-points, bands at 4 k-points, spin-polarised): 97 s on 32 vCPUs (Intel Xeon).", "PBEsol+U single point, 2 runs (18 atoms, 2×2×2 k-mesh, spin-polarised): 12 to 14 s each on 4 vCPUs (Intel Xeon).", "PBEsol+U search for the lowest filling of the orbitals (18 atoms, 2×2×2 k-mesh, spin-polarised, light settings): 10 s on 4 vCPUs (Intel Xeon).", "r²SCAN+U+rVV10 single point with independent-particle optics (18 atoms, 75 k-points, 195 bands, k·p interpolation between the k-points, spin-polarised): 1.7 min on 16 vCPUs (Intel Xeon).", "r²SCAN+U+rVV10 single point with independent-particle optics (18 atoms, 75 k-points, 1 k-point for the optics, 40 empty bands, spin-polarised): 66 s on 16 vCPUs (Intel Xeon).", "Together these used 2.4 vCPU-hours."]}}